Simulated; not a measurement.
{"formula": "CsSrMnBr5", "space_group": "C2/c", "property": "relaxed structure and formation energy", "method": {"name": "r²SCAN+U+rVV10 (U = 1.7 eV on Mn)", "program": "dft", "known_error": "On oxides and halides with a U in our tests, it missed measured formation enthalpies by 0.03 eV per atom and volumes by 2% on average. Its competing phases and elements may have used any of our builds. Put on one zero, their energies agreed within 0.13 meV per atom in nine of ten, but about one magnetic run in fifty ended in another state."}, "notes": ["A learned potential took the relaxation's first steps, and DFT finished it. No distortion of lower symmetry was looked for, except any that an order of spins or orbitals brings, so the crystal may be unstable against one.", "The hull is built from a list of measured and predicted phases of these elements, in the same method. Most of those were relaxed by a learned potential and then loosely by DFT, which in a few left the potential's cell as it was.", "The energies of the metals with a U, and of O₂, F₂ and Cl₂, each have a shift that is fitted to measured formation enthalpies.", "A label such as Br1 counts that element's sites, in the structure's order.", "The formation energy is relative to bcc Cs, fcc Sr (ferromagnetic in r²SCAN+rVV10, unlike the real metal; the moments lower that metal by about 8 meV per Sr atom), Mn's fitted energy and solid Br₂.", "Our list of phases has no other structure of this formula, so none was compared.", "In our tests on five chlorides and bromides, the gap in r²SCAN with a U was up to 1.5 eV too narrow.", "r²SCAN+U+rVV10 can choose the wrong magnetic order, or give one to a crystal that really has none."], "caution": "Some of these results are doubtful; see the notes after them.", "values": {"formation_energy_eV_per_atom": -1.845, "energy_above_hull_meV_per_atom": 91, "band_gap_eV": 4.28, "gap_is_direct": true, "least_direct_gap_eV": 4.28, "density_g_per_cm3": 3.6, "volume_Å3_per_atom": 38.94, "magnetic_order": "ferromagnetic", "kind_of_order_is_decided_in_this_method": false, "net_moment_μB_per_formula_unit": 5.0, "dimensions_of_bonding": 3, "is_polar": false, "nearest_neighbours_Å": {"Mn–Br": 2.51, "Sr–Br": 2.91, "Cs–Br": 3.45}, "neighbours": {"Cs": "9 Br (5 at 3.45 to 3.63 and 4 at 4.07 to 4.30 Å)", "Sr": "6 Br (2 at 2.91, 2 at 3.09 and 2 at 3.11 Å) [SrBr₆ octahedron, angles 81 to 99°]", "Mn": "4 Br (2 at 2.51 and 2 at 2.54 Å) [MnBr₄ tetrahedron, angles 101 to 116°]", "Br1": "2 Sr at 2.91 Å (129° apart) and 1 Cs at 3.45 Å", "Br2": "1 Mn at 2.51 Å, 1 Sr at 3.09 Å and 2 Cs at 3.53 and 4.07 Å", "Br3": "1 Mn at 2.54 Å, 1 Sr at 3.11 Å and 2 Cs at 3.63 and 4.30 Å"}, "lowest_mixture_of_other_formulas": [{"formula": "CsMnBr3", "space_group": "P6_3/mmc", "share_of_atoms": 0.625, "formation_energy_eV_per_atom": -1.643, "structure_is_from": "the Materials Project"}, {"formula": "SrBr2", "space_group": "P4/n", "share_of_atoms": 0.375, "formation_energy_eV_per_atom": -2.424, "structure_is_from": "the Materials Project"}], "energy_above_that_mixture_meV_per_atom": 91}, "structure": {"cell": {"a": 9.701, "b": 13.291, "c": 10.471, "beta": 112.64}, "sites": [["Cs", "4e", 0, 0.3547, 0.25], ["Sr", "4a", 0, 0, 0], ["Mn", "4e", 0, 0.6856, 0.25], ["Br", "4e", 0, 0.0948, 0.25], ["Br", "8f", 0.1171, 0.2098, 0.6187], ["Br", "8f", 0.179, 0.4226, 0.9426]], "relaxed_in": "r²SCAN+U+rVV10 (U = 1.7 eV on Mn)", "before_relaxation": {"source": "a calculated one from the Alexandria database", "space_group": "C2/c", "cell": {"a": 10.007, "b": 13.48, "c": 10.939, "beta": 113.55}, "sites": [["Cs", "4e", 0, 0.3452, 0.25], ["Sr", "4a", 0, 0, 0], ["Mn", "4e", 0, 0.6857, 0.25], ["Br", "4e", 0, 0.0841, 0.25], ["Br", "8f", 0.1069, 0.2102, 0.6202], ["Br", "8f", 0.1778, 0.4262, 0.9244]]}}, "notes_on_the_results": {"notes": ["The lowest orders that were compared lie within 1 meV per magnetic atom of each other, so in this method the crystal would order only below about 10 K, if at all, unless other pairs of spins couple more strongly.", "Through its 6 Br, Sr shares corners with 2 Sr (Sr–Br–Sr 129°) and 4 Mn. Through its 4 Br, Mn shares corners with 4 Sr. That count leaves out Cs.", "The magnetic order is undecided, since the lowest states are too close to rank with confidence.", "The gap depends on the order: in r²SCAN+U+rVV10 and on the same k-points, another state, with opposed spins and no net moment, has a gap that is 0.30 eV wider.", "Occupations of the d shells' natural orbitals, out of 1 for each spin, with U = 1.7 eV on Mn: Mn, majority 1.00 × 5 and minority 0.08, 0.07, 0.06, 0.03 × 2.", "The band gap is direct, at Γ. Both edges of the gap belong to the majority spin."]}, "run_times": {"relaxation_and_ground_state": ["The learned potential PET-OMat, first guess at the structure, which DFT may not use (16 atoms): 9 s on 4 vCPUs (AMD EPYC).", "r²SCAN+U+rVV10 single point, 14 runs (spin-polarised): from 4 s (16 atoms, 18 k-points, light settings) to 22 s (32 atoms, 8 k-points, light settings) on 16 vCPUs, summing to 3.0 min.", "r²SCAN+U+rVV10 relaxation, 3 runs (16 atoms, spin-polarised): from 43 s (18 k-points, 7 steps) to 49 s (84 k-points, 2 steps) on 16 vCPUs (Intel Xeon), summing to 2.2 min.", "r²SCAN+U+rVV10 single point with band energies, 2 runs (16 atoms, 84 k-points, spin-polarised): 14 s (bands at 5 k-points) and 45 s (bands at 59 k-points) on 16 vCPUs.", "Together these used 1.7 vCPU-hours."]}}